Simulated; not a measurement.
{"formula": "Sr2RhAg3Sn4", "space_group": "P-4m2", "property": "electric field gradients and quadrupole couplings", "method": {"name": "r²SCAN", "program": "dft", "known_error": "In our tests on 74 crystals, 83 quadrupole couplings of various elements lay typically 10% from the measured ones, and within 25% four times in five, though small ones can be far off."}, "notes": ["The gradients are for atoms at rest. Vzz is the tensor's principal value of largest size. A coupling is the size of eQVzz/h, for the isotope's tabulated quadrupole moment Q (Stone, IAEA, INDC(NDS)-0833, 2021). A site's number counts its element's sites in the structure's order.", "Spin–orbit coupling is left out, which can move the gradients at and beside Sn. In our tests it moved some heavy elements' by next to nothing, and Bi's in Bi₂Se₃ by over half."], "caution": "Some of these results are doubtful; see the notes after them.", "values": {"sites": {"Sr": {"Vzz_1e21_V_per_m2": -0.81, "asymmetry": 0.31, "Vzz_axis": "at right angles to c", "isotope": "87Sr", "quadrupole_coupling_size_MHz": 5.95, "highest_NQR_line_MHz": 0.984}, "Rh": {"Vzz_1e21_V_per_m2": -0.12, "asymmetry": 0.0}, "Ag1": {"Vzz_1e21_V_per_m2": 3.94, "asymmetry": 0.0}, "Ag2": {"Vzz_1e21_V_per_m2": -1.71, "asymmetry": 0.44}, "Sn1": {"Vzz_1e21_V_per_m2": -15.0, "asymmetry": 0.0}, "Sn2": {"Vzz_1e21_V_per_m2": -15.3, "asymmetry": 0.0}, "Sn3": {"Vzz_1e21_V_per_m2": -4.9, "asymmetry": 0.31}}}, "structure": {"cell": {"a": 4.663, "c": 11.37}, "sites": [["Sr", "2g", 0, 0.5, 0.2406], ["Rh", "1a", 0, 0, 0], ["Ag", "1b", 0.5, 0.5, 0], ["Ag", "2g", 0, 0.5, 0.6437], ["Sn", "1c", 0.5, 0.5, 0.5], ["Sn", "1d", 0, 0, 0.5], ["Sn", "2g", 0, 0.5, 0.8828]], "relaxed_in": "r²SCAN", "starting_structure": "a calculated one from the Alexandria database"}, "ground_state": {"method": "r²SCAN", "program": "dft", "energy_above_hull_meV_per_atom": 75, "magnetic_order": "none"}, "notes_on_the_results": {"notes": ["At Rh, Ag1, Ag2, Sn1, Sn2 and Sn3, a coarser mesh of k-points may change the gradient by up to a quarter, or by 0.04 × 10²¹ V/m² where it is small."]}, "run_times": {"this_property": ["r²SCAN single point with electric field gradients, 2 runs (10 atoms): 19 s (768 k-points) and 37 s (1,620 k-points) on 16 vCPUs (AMD EPYC)."]}}